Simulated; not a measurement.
{"formula": "LaNiC2", "space_group": "Amm2", "property": "relaxed structure and ground state", "method": {"name": "PBE+D3", "program": "dft", "in_general": "The crystal is relaxed with density functional theory in a plane-wave PAW code, using PBE+D3, with spin. That is PBE, a GGA functional, with the D3(BJ) correction for dispersion forces. DFT starts from a learned potential's guess (PET-MAD or PET-OMat) where that lies near the starting structure, and from the starting structure too where the guess goes far. A few collinear magnetic orders are tried wherever a moment survives, and the relaxation keeps the starting symmetry unless such an order lowers it. All this is at 0 K, for perfectly ordered crystals, without zero-point energy, spin–orbit coupling or a Hubbard U."}, "values": {"volume_Å3_per_atom": 13.64, "density_g_per_cm3": 6.75, "formation_energy_eV_per_atom": -0.268, "band_gap_eV": 0.0, "magnetic_order": "none"}, "structure": {"cell": {"a": 3.95, "b": 4.54, "c": 6.084}, "sites": [["La", "2a", 0, 0, 0], ["Ni", "2b", 0.5, 0, 0.3881], ["C", "4e", 0.5, 0.15, 0.6986]], "relaxed_in": "PBE+D3", "starting_structure": "a calculated one from the Materials Project", "before_relaxation": {"space_group": "Amm2", "cell": {"a": 3.997, "b": 4.539, "c": 6.119}, "sites": [["La", "2a", 0, 0, 0], ["Ni", "2b", 0.5, 0, 0.389], ["C", "4e", 0.5, 0.1496, 0.6991]]}}, "notes_on_the_results": {"notes": ["Relaxed LaNiC₂: space group Amm2, 4 atoms in the primitive cell, 13.64 Å³ per atom, 6.75 g/cm³", "Neighbours: La has 8 C (4 at 2.78 and 4 at 2.81 Å), 6 Ni at 3.08 Å and 4 La at 3.80 Å. Ni has 4 C (2 at 1.96 and 2 at 2.01 Å) and 6 La at 3.08 Å. C has 1 C at 1.36 Å, 2 Ni at 1.96 and 2.01 Å and 4 La (2 at 2.78 and 2 at 2.81 Å). The shortest Ni–Ni distance is 3.80 Å.", "Formation energy: −0.268 eV per atom, from double hcp La (space group P6_3/mmc), ferromagnetic fcc Ni (space group Fm-3m) and graphite (space group P6_3/mmc).", "Magnetism: no moments. No lower state came from starting with parallel or opposed spins.", "Band gap (PBE+D3): none, so it is a metal. The density of states at the Fermi level, averaged over about 0.1 eV, is 0.55 per eV per atom."]}, "run_times": {"this_calculation": ["PBE+D3 single point, 11 runs: from 5 s (4 atoms, 150 k-points, spin-polarised) to 14 s (8 atoms, 300 k-points, spin-polarised, light settings) on 4 vCPUs (AMD EPYC), summing to 95 s.", "PBE+D3 relaxation (4 atoms, 640 k-points, 5 steps): 17 s on 4 vCPUs (AMD EPYC).", "PBE+D3 relaxation (4 atoms, 4,032 k-points, 6 steps): 13 s on 16 vCPUs (AMD EPYC).", "PBE+D3 single point with band energies (4 atoms, 810 k-points, bands at 620 k-points): 10 s on 4 vCPUs (AMD EPYC).", "s-dftd3, D3 dispersion energies at several volumes (4 atoms): 2 s on 4 vCPUs (AMD EPYC).", "Together these used 12 vCPU-minutes."]}}